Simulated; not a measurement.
{"series": "Ions by the loss of H from fluorocyclobutanes, in the gas", "what_changes": "the number of fluorines", "about": "These values are gathered from the members' own records, and the series may have further members that aren't given here. A pair of members is compared in the methods that have both. The methods disagree on it if two put it in opposite orders, each by more than any stated margin, and it's otherwise too close to tell if one is within that margin. Signs are counted likewise. A percentage is null where the mean size is within the margin. Agreement between methods doesn't show that they're right.", "quantities": [{"quantity": "the threshold at 0 K of dissociative attachment, with the electron on what is lost, in eV", "methods_and_checks": ["A threshold is the least energy that an electron has to bring for the parts at rest, with no barrier or resonance calculated, and a negative one means that the step gives out energy. Single points in PySCF, in a triple-zeta basis with diffuse functions (quadruple zeta for CCSD(T)), on ωB97X-D3(BJ) structures, with a shared spin–orbit shift and, unless the value is vertical, zero-point energy. A member may never have been made. Each ion has the lowest form that any start reached. Other isomers weren't searched for, and may lie lower. Thresholds of attachment aren't checked against measurements."], "members": [{"member": "e⁻ + c-C4H8 → C4H7 (SMILES [CH]1CCC1) + H⁻", "ωB97M-V": 3.43, "PBE0-D3(BJ)": 3.44, "r²SCAN-D4": 3.27, "B2GP-PLYP-D3(BJ)": 3.62, "CCSD(T)": 3.5}, {"member": "e⁻ + c-C4H7F → C4H6F (SMILES F[C]1CCC1) + H⁻", "ωB97M-V": 3.45, "PBE0-D3(BJ)": 3.43, "r²SCAN-D4": 3.28, "B2GP-PLYP-D3(BJ)": 3.63, "CCSD(T)": 3.52}, {"member": "e⁻ + c-C4H6F2 → C4H5F2 (SMILES FC1(F)[CH]CC1) + H⁻", "ωB97M-V": 3.53, "PBE0-D3(BJ)": 3.54, "r²SCAN-D4": 3.37, "B2GP-PLYP-D3(BJ)": 3.71, "CCSD(T)": 3.59}, {"member": "e⁻ + c-C4H3F5 → C4H2F5 (SMILES FC1[CH]C(F)(F)C1(F)F) + H⁻", "ωB97M-V": 3.63, "PBE0-D3(BJ)": 3.64, "r²SCAN-D4": 3.47, "B2GP-PLYP-D3(BJ)": 3.81, "CCSD(T)": 3.7}, {"member": "e⁻ + c-C4H2F6 → C4HF6 (SMILES FC1(F)[CH]C(F)(F)C1(F)F) + H⁻", "ωB97M-V": 3.66, "PBE0-D3(BJ)": 3.67, "r²SCAN-D4": 3.5, "B2GP-PLYP-D3(BJ)": 3.84}, {"member": "e⁻ + c-C4HF7 → c-C4F7 + H⁻", "ωB97M-V": 3.43, "PBE0-D3(BJ)": 3.41, "r²SCAN-D4": 3.27, "B2GP-PLYP-D3(BJ)": 3.64}], "agreement": {"margin": 0.05, "all methods": {"on_each_member's_sign": {"agree": 6, "disagree": 0}, "on_each_pair's_order": {"agree": 11, "disagree": 0, "too_close_to_tell": 4}}, "PBE0-D3(BJ) against ωB97M-V": {"on_each_member's_sign": {"agree": 6, "disagree": 0}, "on_each_pair's_order": {"agree": 11, "disagree": 0, "too_close_to_tell": 4}, "mean_difference": 0.0, "mean_absolute_difference_as_percent_of_the_mean_size": 0.4, "mean_absolute_difference_in_changes_between_members_as_percent_of_their_mean_size": 13.1}, "r²SCAN-D4 against ωB97M-V": {"on_each_member's_sign": {"agree": 6, "disagree": 0}, "on_each_pair's_order": {"agree": 11, "disagree": 0, "too_close_to_tell": 4}, "mean_difference": -0.162, "mean_absolute_difference_as_percent_of_the_mean_size": 4.6, "mean_absolute_difference_in_changes_between_members_as_percent_of_their_mean_size": 2.7}, "B2GP-PLYP-D3(BJ) against ωB97M-V": {"on_each_member's_sign": {"agree": 6, "disagree": 0}, "on_each_pair's_order": {"agree": 11, "disagree": 0, "too_close_to_tell": 4}, "mean_difference": 0.187, "mean_absolute_difference_as_percent_of_the_mean_size": 5.3, "mean_absolute_difference_in_changes_between_members_as_percent_of_their_mean_size": 9.8}, "CCSD(T) against ωB97M-V": {"on_each_member's_sign": {"agree": 4, "disagree": 0}, "on_each_pair's_order": {"agree": 5, "disagree": 0, "too_close_to_tell": 1}, "mean_difference": 0.0675, "mean_absolute_difference_as_percent_of_the_mean_size": 1.9, "mean_absolute_difference_in_changes_between_members_as_percent_of_their_mean_size": 4.4}}}, {"quantity": "the threshold at 0 K of dissociative ionisation, in eV", "methods_and_checks": ["A threshold is the least energy that an electron has to bring for the parts at rest, with no barrier or resonance calculated, and a negative one means that the step gives out energy. Single points in PySCF, in a triple-zeta basis with diffuse functions (quadruple zeta for CCSD(T)), on ωB97X-D3(BJ) structures, with a shared spin–orbit shift and, unless the value is vertical, zero-point energy. A member may never have been made. Each ion has the lowest form that any start reached. Other isomers weren't searched for, and may lie lower. The check that follows covers only the members that are marked as within it. On 16 measured thresholds of dissociative ionisation (of halomethanes, three hydrides and three carbonyls), ωB97M-V is off by a mean of 0.25 eV (2.1%), which passes the limit of 3% that was set beforehand, as do its trends."], "members": [{"member": "e⁻ + c-C4H8 → C4H7⁺ (from the SMILES [CH]1CCC1) + H + 2 e⁻", "note": "It's within the check.", "ωB97M-V": 11.05, "PBE0-D3(BJ)": 11.0, "r²SCAN-D4": 10.96, "B2GP-PLYP-D3(BJ)": 11.01, "CCSD(T)": 11.14}, {"member": "e⁻ + c-C4H7F → C4H6F⁺ (from the SMILES F[C]1CCC1) + H + 2 e⁻", "note": "It's within the check.", "ωB97M-V": 11.19, "PBE0-D3(BJ)": 11.13, "r²SCAN-D4": 11.06, "B2GP-PLYP-D3(BJ)": 11.19, "CCSD(T)": 11.32}, {"member": "e⁻ + c-C4H6F2 → C4H5F2⁺ (from the SMILES FC1(F)[CH]CC1) (rearranged) + H + 2 e⁻", "note": "C4H5F2⁺ (from the SMILES FC1(F)[CH]CC1) has 1 stretched or broken C–C bond (2.53 Å). So this value isn't comparable with an intact ion's.", "ωB97M-V": 11.34, "PBE0-D3(BJ)": 11.24, "r²SCAN-D4": 11.12, "B2GP-PLYP-D3(BJ)": 11.28, "CCSD(T)": 11.49}, {"member": "e⁻ + c-C4H3F5 → C4H2F5⁺ (from the SMILES FC1[CH]C(F)(F)C1(F)F) (rearranged) + H + 2 e⁻", "note": "C4H2F5⁺ (from the SMILES FC1[CH]C(F)(F)C1(F)F) has 1 stretched or broken C–C bond (3.16 Å). So this value isn't comparable with an intact ion's."}, {"member": "e⁻ + c-C4H2F6 → C4HF6⁺ (from the SMILES FC1(F)[CH]C(F)(F)C1(F)F) (rearranged) + H + 2 e⁻", "note": "C4HF6⁺ (from the SMILES FC1(F)[CH]C(F)(F)C1(F)F) has 1 stretched or broken C–C bond (3.04 Å). So this value isn't comparable with an intact ion's.", "ωB97M-V": 12.82, "PBE0-D3(BJ)": 12.67, "r²SCAN-D4": 12.46, "B2GP-PLYP-D3(BJ)": 12.74}, {"member": "e⁻ + c-C4HF7 → c-C4F7⁺ + H + 2 e⁻", "note": "It's within the check.", "ωB97M-V": 14.26, "PBE0-D3(BJ)": 14.19, "r²SCAN-D4": 14.1, "B2GP-PLYP-D3(BJ)": 14.32}]}, {"quantity": "the threshold at 0 K of dissociative attachment, with the electron on what remains, in eV", "methods_and_checks": ["A threshold is the least energy that an electron has to bring for the parts at rest, with no barrier or resonance calculated, and a negative one means that the step gives out energy. Single points in PySCF, in a triple-zeta basis with diffuse functions (quadruple zeta for CCSD(T)), on ωB97X-D3(BJ) structures, with a shared spin–orbit shift and, unless the value is vertical, zero-point energy. A member may never have been made. Each ion has the lowest form that any start reached. Other isomers weren't searched for, and may lie lower. Thresholds of attachment aren't checked against measurements."], "members": [{"member": "e⁻ + c-C4H8 → C4H7⁻ (from the SMILES [CH]1CCC1) + H", "ωB97M-V": 4.31, "PBE0-D3(BJ)": 4.28, "r²SCAN-D4": 4.22, "B2GP-PLYP-D3(BJ)": 4.29, "CCSD(T)": 4.28}, {"member": "e⁻ + c-C4H7F → C4H6F⁻ (from the SMILES F[C]1CCC1) + H", "ωB97M-V": 3.85, "PBE0-D3(BJ)": 3.87, "r²SCAN-D4": 3.8, "B2GP-PLYP-D3(BJ)": 3.86, "CCSD(T)": 3.84}, {"member": "e⁻ + c-C4H6F2 → C4H5F2⁻ (from the SMILES FC1(F)[CH]CC1) + H", "ωB97M-V": 3.21, "PBE0-D3(BJ)": 3.18, "r²SCAN-D4": 3.12, "B2GP-PLYP-D3(BJ)": 3.19, "CCSD(T)": 3.24}, {"member": "e⁻ + c-C4H3F5 → C4H2F5⁻ (from the SMILES FC1[CH]C(F)(F)C1(F)F) + H", "ωB97M-V": 1.71, "PBE0-D3(BJ)": 1.69, "r²SCAN-D4": 1.6, "B2GP-PLYP-D3(BJ)": 1.66, "CCSD(T)": 1.75}, {"member": "e⁻ + c-C4H2F6 → C4HF6⁻ (from the SMILES FC1(F)[CH]C(F)(F)C1(F)F) + H", "ωB97M-V": 1.29, "PBE0-D3(BJ)": 1.27, "r²SCAN-D4": 1.21, "B2GP-PLYP-D3(BJ)": 1.25}, {"member": "e⁻ + c-C4HF7 → c-C4F7⁻ + H", "ωB97M-V": 1.09, "PBE0-D3(BJ)": 1.03, "r²SCAN-D4": 0.99, "B2GP-PLYP-D3(BJ)": 1.05}], "agreement": {"margin": 0.05, "all methods": {"on_each_member's_sign": {"agree": 6, "disagree": 0}, "on_each_pair's_order": {"agree": 15, "disagree": 0}}, "PBE0-D3(BJ) against ωB97M-V": {"on_each_member's_sign": {"agree": 6, "disagree": 0}, "on_each_pair's_order": {"agree": 15, "disagree": 0}, "mean_difference": -0.0233, "mean_absolute_difference_as_percent_of_the_mean_size": 1.2, "mean_absolute_difference_in_changes_between_members_as_percent_of_their_mean_size": 1.7}, "r²SCAN-D4 against ωB97M-V": {"on_each_member's_sign": {"agree": 6, "disagree": 0}, "on_each_pair's_order": {"agree": 15, "disagree": 0}, "mean_difference": -0.0867, "mean_absolute_difference_as_percent_of_the_mean_size": 3.4, "mean_absolute_difference_in_changes_between_members_as_percent_of_their_mean_size": 1.4}, "B2GP-PLYP-D3(BJ) against ωB97M-V": {"on_each_member's_sign": {"agree": 6, "disagree": 0}, "on_each_pair's_order": {"agree": 15, "disagree": 0}, "mean_difference": -0.0267, "mean_absolute_difference_as_percent_of_the_mean_size": 1.2, "mean_absolute_difference_in_changes_between_members_as_percent_of_their_mean_size": 1.5}, "CCSD(T) against ωB97M-V": {"on_each_member's_sign": {"agree": 4, "disagree": 0}, "on_each_pair's_order": {"agree": 6, "disagree": 0}, "mean_difference": 0.0075, "mean_absolute_difference_as_percent_of_the_mean_size": 0.8, "mean_absolute_difference_in_changes_between_members_as_percent_of_their_mean_size": 3.0}}}]}